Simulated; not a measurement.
{"formula": "ScGa", "space_group": "Cmmm", "property": "altermagnetism and spin splitting", "method": {"name": "r²SCAN", "program": "dft", "known_error": "Its classing of a given order agreed with a second analysis for all 137 antiferromagnets in our tests, so it is as sure as the calculated order and structure."}, "caution": "The crystal's structure or ground state is in some doubt; see the notes after the results.", "structure": {"cell": {"a": 6.327, "b": 7.729, "c": 3.044}, "sites": [["Sc", "4i", 0, 0.2246, 0], ["Ga", "4h", 0.2892, 0, 0.5]], "relaxed_in": "r²SCAN", "starting_structure": "a calculated one from the Alexandria database"}, "values": {"is_altermagnet": false, "largest_spin_moment_within_a_sphere_μB": 0.23}, "ground_state": {"method": "r²SCAN", "program": "dft", "energy_above_hull_meV_per_atom": 36, "magnetic_order": "antiferromagnetic"}, "notes_on_the_results": {"notes": ["In the calculated order, spins are parallel out to 3.19 Å, and opposed in all of the Sc–Sc pairs at 3.47 Å and in all at 4.26 Å. The real crystal's pattern can be another.", "It isn't an altermagnet, since a translation takes one spin's atoms to the other's, which makes the two spins' bands the same at every k-point. None of the orders that were searched is one.", "The remaining notes are on the crystal's structure and ground state.", "The crystal lies 36 meV per atom above another structure of this formula, a measured one (COD 2310243) in space group Cmcm.", "DFT often gives a metal weak moments that the real one lacks, so this one's may not be real."]}}